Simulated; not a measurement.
{"formula": "Sc7Si2Te2", "space_group": "Imm2", "property": "Bader charges", "method": {"name": "r²SCAN, with Bader's analysis of the density", "program": "our DFT code", "known_error": "In our tests on over 100 crystals, our DFT code's and VASP's mean charges of an element differed by 0.01 e in the median, and by about 0.3 e at most, in perchlorates, where our DFT code's match a calculation with all the electrons."}, "notes": ["Sites are numbered by element in the order of the structure's list, and are given only where an element's atoms differ by 0.05 e or more.", "A Bader charge is not an oxidation state: in a salt it's usually smaller, and in an alloy it also counts how the atoms share the space.", "Our own script averages the atoms' charges, and gives any maximum of the density on a bond between two like atoms of a non-metal or metalloid to those atoms.", "Electrons between the atoms, as in an electride, count as an atom's unless the density has a maximum there.", "The values leave out spin–orbit coupling.", "The remaining notes are on the crystal's structure and ground state.", "r²SCAN can give a metal moments that are too large, or that the real one lacks, and can choose the wrong order."], "caution": "The crystal's structure or ground state is in some doubt; see the notes after the results.", "structure": {"cell": {"a": 4.006, "b": 13.854, "c": 8.791}, "sites": [["Sc", "2a", 0, 0, 0], ["Sc", "4d", 0, 0.1312, 0.4034], ["Sc", "4d", 0, 0.3162, 0.6147], ["Sc", "4d", 0, 0.3475, 0.2439], ["Si", "4d", 0, 0.2341, 0.9238], ["Te", "2a", 0, 0, 0.661], ["Te", "2b", 0, 0.5, 0.7607]], "relaxed_in": "r²SCAN", "starting_structure": "a calculated one from the Alexandria database"}, "values": {"mean_charges_e": {"Sc": 1.24, "Si": -2.65, "Te": -1.71}, "charges_of_unlike_sites_e": {"Sc1": 1.15, "Sc2": 1.21, "Sc3": 1.21, "Sc4": 1.36, "Te1": -1.64, "Te2": -1.78}, "mean_basin_volumes_Å3": {"Sc": 14.4, "Si": 34.3, "Te": 37.3}}, "ground_state": {"method": "r²SCAN", "program": "our DFT code", "energy_above_hull_meV_per_atom": 35, "magnetic_order": "antiferromagnetic", "kind_of_order_is_decided_in_this_method": false}, "notes_on_the_results": {"notes": ["The remaining notes are on the crystal's structure and ground state.", "The magnetic order is undecided, since the lowest states are too close to rank with confidence."]}, "run_times": {"this_property": ["Our DFT code, r²SCAN single point with Bader charges (22 atoms, 216 k-points, spin-polarised): 3.0 min on 16 vCPUs (AMD EPYC)."]}}